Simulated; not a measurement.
{"formula": "SrPbO3", "space_group": "Pnma", "property": "relaxed structure and ground state", "method": {"name": "PBE", "program": "dft", "in_general": "The crystal is relaxed with density functional theory in a plane-wave PAW code, using PBE, a GGA functional, with spin. DFT starts from a learned potential's guess (PET-MAD or PET-OMat) where that lies near the starting structure, and from the starting structure too where the guess goes far. A few collinear magnetic orders are tried wherever a moment survives, and the relaxation keeps the starting symmetry unless such an order lowers it. All this is at 0 K, for perfectly ordered crystals, without zero-point energy, spin–orbit coupling, a Hubbard U or long-range dispersion forces."}, "values": {"volume_Å3_per_atom": 15.34, "density_g_per_cm3": 7.42, "formation_energy_eV_per_atom": -1.708, "band_gap_eV": 0.79, "least_direct_gap_eV": 0.83, "magnetic_order": "none"}, "structure": {"cell": {"a": 6.1, "b": 8.462, "c": 5.944}, "sites": [["Sr", "4c", 0.0512, 0.25, 0.4862], ["Pb", "4a", 0, 0, 0], ["O", "4c", 0.4581, 0.25, 0.6032], ["O", "8d", 0.2038, 0.5547, 0.7004]], "relaxed_in": "PBE", "starting_structure": "a measured one from the Crystallography Open Database", "before_relaxation": {"space_group": "Pnma", "cell": {"a": 5.964, "b": 8.32, "c": 5.86}, "sites": [["Sr", "4c", 0.0453, 0.25, 0.4879], ["Pb", "4a", 0, 0, 0], ["O", "4c", 0.4654, 0.25, 0.6129], ["O", "8d", 0.204, 0.553, 0.7046]]}}, "measured": ["Measured at an unlisted temperature: a = 5.964 Å, b = 8.320 Å and c = 5.860 Å (Zeitschrift für Naturforschung B 30, 277, 1975; COD 2002889). The relaxed volume is 5.5% larger. In the measured cell, the relaxed fractional coordinates put every atom within 0.08 Å of its measured place."], "notes_on_the_results": {"notes": ["Relaxed SrPbO₃: space group Pnma, 20 atoms in the primitive cell, 15.34 Å³ per atom, 7.42 g/cm³", "Neighbours: Sr has 8 O at 2.51 to 3.02 Å [1 more O at 3.55 Å]. Pb has 6 O (2 at 2.21 and 4 at 2.22 Å) [PbO₆ octahedron]. O1 has 2 Pb at 2.22 Å (145° apart) and 2 Sr at 2.51 and 2.58 Å. O2 has 2 Pb at 2.21 and 2.22 Å (148° apart) and 3 Sr (1 at 2.53, 1 at 2.80 and 1 at 3.02 Å). The shortest Sr–Pb distance is 3.46 Å.", "Formation energy: −1.708 eV per atom, from fcc Sr (space group Fm-3m), fcc Pb (space group Fm-3m) and O₂ molecules.", "Magnetism: no moments survive from a start with parallel spins.", "Band gap (PBE): 0.79 eV, indirect, from the zone-boundary point k = (0.5, 0, 0.5) to Γ. The least direct gap is 0.83 eV, at Γ. Here k is in the reciprocal axes of the conventional cell."]}, "run_times": {"this_calculation": ["PBE single point, 2 runs (20 atoms): 13 s (36 k-points, spin-polarised) and 20 s (144 k-points) on 4 vCPUs (Intel Xeon).", "PBE relaxation (20 atoms, 72 k-points, 6 steps): 9 s on 16 vCPUs (AMD EPYC).", "PBE single point with band energies (20 atoms, 72 k-points, bands at 108 k-points): 10 s on 16 vCPUs (AMD EPYC).", "PBE single point with band energies, 2 runs (20 atoms, 72 k-points): 13 s (bands at 7 k-points) and 14 s (bands at 15 k-points) on 4 vCPUs (Intel Xeon).", "Together these used 9.1 vCPU-minutes."]}}